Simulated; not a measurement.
{"formula": "MnSO4·H2O", "space_group": "C2/c", "property": "magnetocrystalline anisotropy and orbital moments", "method": {"name": "r²SCAN with spin–orbit coupling, in the projected form, by second variation, without the spins' canting", "program": "dft", "known_error": "On insulators with first-row d³ or high-spin d⁵ ions in our tests, it missed the measured anisotropy by up to 0.35 meV per magnetic atom. On eight of those in the DFT code, second variation missed by up to 0.13 meV, which was half of that crystal's measured value, and gave the wrong sign for one with a tiny anisotropy. r²SCAN has no unique form for spins that can tilt. On 60 random magnets with small cells, in the DFT code but with older PAW data and coarser k-meshes, the spin–orbit part in its multicollinear form, which we trust less, differed from the projected form's by a median of 21%, and had the other sign for 6."}, "notes": ["Spin–orbit coupling is added to the collinear state by second variation. In r²SCAN the spin moments within atomic spheres are Mn ±4.23 μB. This calculation leaves out the U, so its moments and gap differ from the ground state's. Without spin–orbit coupling, and on a rough k-mesh, the gap is about 3.8 eV.", "The anisotropy is for 0 K, and includes the dipolar energy.", "The remaining notes are on the crystal's structure and ground state.", "In our tests on oxides of divalent Mn or Ni, the gap in r²SCAN with a U was mostly too narrow, by up to 1.8 eV.", "r²SCAN+U can choose the wrong magnetic order, or give one to a crystal that really has none."], "caution": "Some of these results are doubtful; see the notes after them.", "structure": {"cell": {"a": 6.924, "b": 7.915, "c": 7.806, "beta": 115.56}, "sites": [["Mn", "4c", 0.25, 0.25, 0], ["H", "8f", 0.09, 0.0341, 0.7111], ["S", "4e", 0, 0.4107, 0.25], ["O", "4e", 0, 0.8935, 0.25], ["O", "8f", 0.0186, 0.3047, 0.1032], ["O", "8f", 0.193, 0.4791, 0.8365]], "relaxed_in": "r²SCAN+U (U = 1.7 eV on Mn)", "starting_structure": "a measured one from the Crystallography Open Database"}, "values": {"anisotropy_constant_MJ_per_m3": 0.02, "anisotropy_energy_meV_per_magnetic_atom": 0.012, "easy_axis": "[1 0 −0.93]", "hard_axis": "[1 0 0.87]", "direction_is_clear_of_the_known_error": false}, "ground_state": {"method": "r²SCAN+U", "program": "dft", "energy_above_hull_meV_per_atom": 0, "magnetic_order": "antiferromagnetic"}, "notes_on_the_results": {"notes": ["In the calculated order, spins are opposed in all of the Mn–Mn pairs at 3.94 Å and in all at 5.26 Å. The real crystal's pattern can be another.", "The easiest direction comes out as [1 0 −0.93]. Spins along b cost 0.0122 meV per magnetic atom more, and along [1 0 0.87], the hardest, 0.0652. The barrier between the first two is K = 0.0203 MJ/m³. K is less than semilocal functionals usually miss by in an insulator, so which direction is easier isn't settled.", "In meV per magnetic atom, the energy along b less that along [1 0 −0.93] is made of +0.0087 from spin–orbit coupling in second variation and +0.0036 from the dipolar fields between the atoms (without a sample's shape). Half the change in each element's spin–orbit energy is Mn +0.0065, H +0.0000, S +0.0013, O +0.0009. That splits what two elements cause together equally between them, and would add up to the first part if second order were exact.", "Orbital moments projected on orthogonalised (Löwdin) atomic orbitals are all under 0.002 μB.", "The dipolar part is summed over the spin density of the run without spin–orbit coupling. It leaves out each atom's field on itself, taking an atom to be all the points that lie nearest to it. With touching spheres as the atoms, it would be −0.0002 meV per magnetic atom, in place of +0.0036.", "In its projected form, r²SCAN sees the spin density only along the direction that is being tested, so a tilt of the spins away from that direction has no exchange field. Symmetry lets the spins cant when they lie along some of these directions. The projected form leaves out the energy of that canting, which can exceed the whole anisotropy, and reverse its sign. Second variation in the multicollinear form, which includes canting but can also give an ion a false anisotropy, above all one of spin ½, would make the whole energy along b less that along [1 0 −0.93] +0.0184 meV per magnetic atom, in place of +0.0122.", "The finest k-mesh has 192 points, with a smearing of 0.05 eV. The directions are compared by their free energies at that smearing. The PAW data and the cutoff, of 594 eV, are the defaults of the DFT code."]}, "run_times": {"this_property": ["r²SCAN single point (36 atoms, 24 k-points, spin-polarised): 19 s on 4 vCPUs (Intel Xeon).", "NumPy and SciPy, dipolar sum over the spin density: 26 s on 4 vCPUs (Intel Xeon).", "r²SCAN single point with force-theorem magnetic anisotropy, continued from the converged state, 3 runs (36 atoms, 24 k-points, spin-polarised): from 73 s to 4.4 min (192-point k-mesh for the non-self-consistent bands) on 4 vCPUs (Intel Xeon), summing to 9.4 min.", "Together these used 41 vCPU-minutes."]}}